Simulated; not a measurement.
{"formula": "K3NaPu2O9", "space_group": "P-3m1", "property": "effective masses", "method": {"name": "r²SCAN without spin–orbit coupling or phonons, as the bare bands' conductivity masses, averaged over each edge's carriers at 300 K", "program": "The DFT code and BoltzTraP2 26.3.1"}, "notes": ["A carrier's mass is the harmonic mean over directions.", "The distance to the next band is the least at one k-point, among the states within 0.1 eV of the edge.", "The moments are held in their order, which a real crystal may have lost at 300 K. Another order, even of nearly the same energy, can halve or double a heavy mass.", "Values are capped at 50 mₑ. A heavier mass is only rough, and the interpolation's noise can make it far too light.", "In reality an actinide's 5f bands are much changed by spin–orbit coupling and by correlation, which are left out, so the figures for any edge that is made of them are only a rough guide.", "The remaining notes are on the crystal's structure and ground state.", "A partly filled 5f shell has several states in r²SCAN, and a calculation can end in one that is up to 0.1 eV per atom above the lowest, with another gap and another ranking of the magnetic orders.", "r²SCAN puts the filled 5f levels of plutonium too high and the empty ones too low, so the real gap may be much wider than r²SCAN's, as it was by 1.5 to 2 eV in our tests of three dioxides.", "With spin–orbit coupling a gap in r²SCAN is usually too narrow, so it needn't be nearer the real one than the gap without.", "r²SCAN can choose the wrong magnetic order, or give one to a crystal that really has none."], "caution": "Some of these results are doubtful; see the notes after them.", "structure": {"cell": {"a": 5.979, "c": 7.393}, "sites": [["K", "1a", 0, 0, 0], ["K", "2d", "1/3", "2/3", 0.35], ["Na", "1b", 0, 0, 0.5], ["Pu", "2d", "1/3", "2/3", 0.837], ["O", "3e", 0.5, 0, 0], ["O", "6i", 0.1819, 0.8181, 0.6896]], "relaxed_in": "r²SCAN", "starting_structure": "a calculated one from the Alexandria database"}, "values": {"electron_mass_mₑ": 4.2, "electron_masses_by_direction_mₑ": {"in the ab plane": 2.8, "along c": "over 50"}, "electron_density_of_states_mass_mₑ": 8.3, "effective_density_of_conduction_states_at_300_K_per_cm3": 6e+20, "conduction_bottom_at": "A", "distance_to_the_next_conduction_band_of_its_spin_eV": 0.0, "hole_mass_mₑ": 3.6, "hole_masses_by_direction_mₑ": {"in the ab plane": 5.8, "along c": 2.0}, "hole_density_of_states_mass_mₑ": 8.8, "effective_density_of_valence_states_at_300_K_per_cm3": 6.5e+20, "valence_top_at": "A", "distance_to_the_next_valence_band_of_its_spin_eV": 0.0}, "ground_state": {"method": "r²SCAN", "program": "dft", "energy_above_hull_meV_per_atom": 47, "magnetic_order": "antiferromagnetic"}, "notes_on_the_results": {"notes": ["Electrons, whose edge lies at A: 2.84 mₑ in the ab plane and 90 along c, with a harmonic mean of 4.19. Their density-of-states mass, with all bands and valleys, is 8.30 mₑ. Two bands of one spin meet at the edge, to within 5 meV.", "Two bands of one spin meet at the valence top, to within 5 meV.", "The gap of these bands, 1.68 eV, is well under HSE06's, 2.84, so their edges may be other states than the real ones, or have other shapes.", "The remaining notes are on the crystal's structure and ground state.", "The ground state's moments on plutonium are the spins alone, without the orbital moments that spin–orbit coupling brings. The real moments on plutonium, and their order, may be quite different, or they may vanish."], "on_the_method": {"known_error": "We have no test on magnets or on bands as narrow as its electrons' and holes', whose masses depend strongly on the functional, and whose real carriers often hop as small polarons."}}, "run_times": {"this_property": ["r²SCAN single point with band energies, 6 runs (15 atoms, 240 k-points, spin-polarised): from 20 s (bands at 38 k-points) to 1.9 min (bands at 320 k-points) on 16 vCPUs, summing to 6.9 min.", "BoltzTraP2, band interpolation and Boltzmann transport (15 atoms, 16 bands, 486 irreducible k-points): 9 s on 4 vCPUs (Intel Xeon).", "Together these used 1.9 vCPU-hours."]}}